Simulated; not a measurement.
{"material": "Two layers of HfSe₂, antiparallel, at −4% biaxial strain", "series": ["Two layers of HfSe₂, antiparallel: the biaxial strain changes"], "method": "Plane-wave PAW DFT in VASP, with static nuclei and a dipole correction, for a free-standing stack. It's relaxed in r²SCAN+rVV10 at 380 eV and 12×12 k-points, and again in each of rev-vdW-DF2, optB86b-vdW and LDA, on that method's own lattice. The lattice is the lone layer's, with the stated strain (positive is tensile). HSE06-D3(BJ) gives single points on the r²SCAN+rVV10 structures, at 350 eV and 9×9 k-points. Levels are generalised Kohn–Sham ones, on the mesh and the lines of symmetry, or for HSE06 on its mesh and at the main method's edges and valleys. Spin–orbit coupling is left out unless it's named, and starts with spin were tried in r²SCAN+rVV10. Each layer's type of structure is assumed, and it may never have been made in that form. The whole upper layer is shifted along the cell's long diagonal, and at each shift only its mean place in the plane is held. Each stacking keeps its symmetry, which in the hollows is threefold. Barriers and stresses are read from a Fourier series through those energies and slopes. Real bilayers switch by moving their walls, so the barrier gives no coercive field. Where a gap is closed, or so small that the smearing lets charge cross it, those k-points are too few. So unless a doubt says otherwise, the levels there, and any step and moved electrons, are from single points with 30×30 k-points and a smearing of 0.01 eV. Two hollows whose steps are subtracted share those settings. A stacking's energy is also from those points if both it and the first hollow have one. The structures, modes, binding energies, sliding curves and barriers keep the usual settings. The FFT grids are set by hand, so that compared runs share them, and VASP warns wherever one is under its accurate size.", "definitions": "In the eclipsed stacking the facing anions lie over each other, and the hollow ones are a third and two thirds of the cell's long diagonal from it. A stacking's letters are its planes' sites from the bottom, with capitals for the anions and a space between layers. Two layers are parallel if the sites run the same way from the first plane of each to its second. The binding energy is against the layers alone on the same lattice, per area of one interface, and a spacing is between the facing planes of atoms. The potential's step is the electrostatic potential in the vacuum above less that below, and so is positive where the dipole points up. An electron's vacuum level is that much higher below than above. The polarisation is the dipole per area, which is ε₀ times the step. The moved electrons are those that cross the middle of a gap as the layers are put together.", "known_errors": ["Against measurements, r²SCAN+rVV10's mean absolute error, as a share of their mean, is 16% for the steps of BN's and four dichalcogenides' parallel stacks of 2 to 6 layers (chiefly Wang et al., arXiv:2108.07659, and Cao et al., arXiv:2407.20303; 14 values, mostly too low; 18% in changes between like cases, with 13 of 16 the right way; mark met); 2.8% for a BN bilayer's steps up to 1.7 GPa (arXiv:2609.30491; 5 values, mostly too high; 13% in changes between like cases, with 10 of 10 the right way; mark met); 6% for the splittings at K between the layers of WSe₂ (2 values; 36% in changes between like cases, with 1 of 1 the right way; mark met); 7% for bilayers' shear modes (10 values, mostly too low; 29% in changes between like cases, with 4 of 4 the right way; mark met); 6% for their breathing modes (7 values, mostly too low; 48% in changes between like cases, with 5 of 5 the right way; mark met); 51% for a shear wall's width in WS₂ (Weston et al., arXiv:1911.12664, who don't define it; 1 value, too high; mark missed); 0.3% for hexagonal layers' lattice constants, against their bulk crystals' (11 values, mostly too high; 2.2% in changes between like cases, with 53 of 53 the right way; mark met); 1.6% for the distances between layers' middles, against their bulk crystals' (13 values, mostly too high; 3.4% in changes between like cases, with 67 of 67 the right way; mark met). The marks are our own, and were set beforehand.", "Barriers and binding energies weren't checked against measurements. In an early sample of these bilayers, the bridge's energy differs from the RPA's by 6% (40 cases, and 30% at worst) in r²SCAN+rVV10, and by 77% (40 cases, mostly above, and 124% at worst) in HSE06-D3(BJ). Neither the RPA nor HSE06-D3(BJ) has its own spacings, on which that energy depends steeply.", "The LDA has no long-range dispersion. Its binding energies in an early sample of bilayers differ from r²SCAN+rVV10's by 34% (144 cases, mostly below, and 50% at worst).", "In an early sample, Quantum ESPRESSO differs from VASP by 7% (47 cases, mostly below, and at worst −9.9 against +1.9 mV) in the step, and 11% (56 cases, mostly below, and 18% at worst) in the bridge's energy. Each such percentage is the sum of the differences' sizes over the sum of the values'. A later case can differ by more than the sample's worst.", "A Janus layer's own step differs between the codes through Quantum ESPRESSO's potentials, which were made for PBE. In one MoSSe layer its step is 11% under VASP's with PseudoDojo's and 5% over with SG15's, while harder potentials move VASP's by under 2%.", "Band edges and gaps weren't checked against measurements. These methods' gaps, HSE06's included, are usually under a free layer's quasiparticle gap."], "doubts": ["Some of these results are doubtful; see the notes after them."], "layers_from_the_bottom": [{"layer": "HfSe₂", "structure": "octahedral (T)", "r²SCAN+rVV10": {"own_lattice_constant_A": 3.748, "strain_percent": -4.0, "size_of_its_own_step_V": 0.0}}], "symmetry": "The two hollow stackings are each other's mirror images, with the same energy and opposite dipoles. So only the first is listed, and the bridge and the eclipsed stacking have no vertical dipole.", "lattice_constant_A": {"r²SCAN+rVV10": 3.598, "rev-vdW-DF2": 3.585, "optB86b-vdW": 3.579, "LDA": 3.527}, "binding_energy_in_the_lower_hollow_meV_per_A2": {"r²SCAN+rVV10": 18.4, "LDA": 13.64}, "stackings": {"first hollow": {"sites": "AbC AcB", "spacing_A": {"r²SCAN+rVV10": 3.186, "rev-vdW-DF2": 3.097, "optB86b-vdW": 3.107, "LDA": 2.946}, "potential's_step_mV": {"r²SCAN+rVV10": 82.4, "HSE06-D3(BJ)": 73.8}, "upward_force_left_on_the_upper_layer_eV_per_A_per_cell": {"HSE06-D3(BJ)": -0.138}, "electrons_moved_up_1e12_per_cm2": {"r²SCAN+rVV10": [-1.98]}, "rise_of_the_mean_potential_at_the_atoms_between_the_layers_mV": {"r²SCAN+rVV10": 70.8, "HSE06": 63.0}, "shear_mode_of_rigid_layers_per_cm": {"r²SCAN+rVV10": 11.6, "optB86b-vdW": 11.2, "LDA": 11.9}, "breathing_mode_of_rigid_layers_per_cm": {"r²SCAN+rVV10": 26.9, "rev-vdW-DF2": 27.8, "optB86b-vdW": 27.4, "LDA": 30.1}, "gap_eV": {"r²SCAN+rVV10": 0.237, "rev-vdW-DF2 with spin–orbit coupling": -0.326, "LDA": -0.404, "HSE06": 0.555}, "valence_and_conduction_edges_against_the_vacuum_above_eV": {"r²SCAN+rVV10": [-5.34, -5.104], "rev-vdW-DF2 with spin–orbit coupling": [-4.965, -5.29], "LDA": [-5.017, -5.421], "HSE06": [-5.511, -4.956]}, "their_places": {"r²SCAN+rVV10": ["Γ, with 85% and 15% on the layers from the bottom", "M, with 2% and 98% on the layers from the bottom"], "rev-vdW-DF2 with spin–orbit coupling": ["Γ, with 54% and 46% on the layers from the bottom", "M, with 13% and 87% on the layers from the bottom"], "HSE06": ["Γ, with 82% and 18% on the layers from the bottom", "M, with 1% and 99% on the layers from the bottom"]}}, "bridge": {"sites": "midway between the hollows", "energy_over_the_first_hollow_meV_per_cell": {"r²SCAN+rVV10": 12.07, "LDA": 11.74, "HSE06-D3(BJ)": 21.31}, "spacing_A": {"r²SCAN+rVV10": 3.271, "LDA": 3.023}, "upward_force_left_on_the_upper_layer_eV_per_A_per_cell": {"HSE06-D3(BJ)": -0.135}}, "eclipsed": {"sites": "AbC CbA", "energy_over_the_first_hollow_meV_per_cell": {"r²SCAN+rVV10": 67.0, "LDA": 56.12, "HSE06-D3(BJ)": 114.99}, "spacing_A": {"r²SCAN+rVV10": 3.696, "rev-vdW-DF2": 3.571, "optB86b-vdW": 3.574, "LDA": 3.425}, "upward_force_left_on_the_upper_layer_eV_per_A_per_cell": {"HSE06-D3(BJ)": -0.122}}}, "sliding_between_the_hollows": {"change_in_the_step_from_the_first_to_the_second_mV": {"r²SCAN+rVV10": -164.8, "HSE06-D3(BJ)": -147.6}, "half_the_change_in_polarisation_pC_per_m": {"r²SCAN+rVV10": 0.73, "HSE06-D3(BJ)": 0.654}, "methods_agree_on_that_change's_sign": "too small to tell in some", "barrier_from_the_lower_hollow_meV_per_cell": {"r²SCAN+rVV10": 12.07, "LDA": 11.74}, "barrier_from_the_lower_hollow_meV_per_A2": {"r²SCAN+rVV10": 1.076, "LDA": 1.09}, "largest_shear_stress_out_of_the_lower_hollow_MPa": {"r²SCAN+rVV10": 260.0, "LDA": 269.0}}, "lone_wall_between_opposite_domains": {"model": "These are worked out from each method's sliding curve and the layer's stiffness, by the continuum Frenkel–Kontorova model of two flat sheets that share the strain, and not from a cell with a wall in it. A shear wall runs along the slip, and a tensile one across it. The width is the slip over its steepest gradient.", "layer's_C11_and_C12_N_per_m": {"r²SCAN+rVV10": [100.3, 24.8], "rev-vdW-DF2": [82.9, 21.7], "optB86b-vdW": [87.5, 23.7], "LDA": [62.1, 9.4]}, "shear_wall's_energy_eV_per_nm": {"r²SCAN+rVV10": 0.696, "optB86b-vdW": 0.634, "LDA": 0.573}, "shear_wall's_width_nm": {"r²SCAN+rVV10": 4.86, "optB86b-vdW": 4.45, "LDA": 3.96}, "tensile_wall's_energy_eV_per_nm": {"r²SCAN+rVV10": 1.135, "optB86b-vdW": 1.05, "LDA": 0.88}, "tensile_wall's_width_nm": {"r²SCAN+rVV10": 7.92, "optB86b-vdW": 7.37, "LDA": 6.07}}, "r²SCAN+rVV10_along_the_long_diagonal": {"shift_from_the_eclipsed_stacking_A": [0.0, 1.039, 2.078, 2.597, 3.116], "energy_meV_per_cell": [67.0, 39.78, 0.0, 6.81, 12.07], "spacing_A": [3.696, 3.461, 3.186, 3.237, 3.271], "potential's_step_mV": [0.0, 17.5, 82.4, 54.6, 0.0]}, "r²SCAN+rVV10_structure_in_the_first_hollow": {"cell_A": [[3.1163, -1.7992, 0.0], [3.1163, 1.7992, 0.0], [0.0, 0.0, 24.0]], "fractional_positions": {"Se": "0.0000 0.0000 0.2985; 0.6667 0.6667 0.4336; 0.0000 0.0000 0.5664; 0.3333 0.3333 0.7015", "Hf": "0.3333 0.3333 0.3661; 0.6667 0.6667 0.6340"}}, "notes_on_the_results": {"doubts": ["In rev-vdW-DF2, rev-vdW-DF2 with spin–orbit coupling, optB86b-vdW and LDA the gap in the first hollow is under 0.15 eV, or closed (bands that overlap can show as a negative gap, or as a small positive one). So small a gap is rough, since the k-mesh and the smearing can move it by a few hundredths of an eV or more.", "In rev-vdW-DF2, optB86b-vdW and LDA at least one stacking is a semimetal, so the barriers, and any energies from the usual k-points, are rough. "]}, "run_times": ["r²SCAN+rVV10 relaxation in VASP, 8 runs (3 to 6 atoms): 76 to 221 s each on 8 vCPUs (AMD EPYC, Intel Xeon).", "r²SCAN+rVV10 relaxation in VASP, 4 runs (6 atoms): 214 to 507 s each on 16 vCPUs (AMD EPYC, Intel Xeon).", "r²SCAN+rVV10 single point and bands in VASP (6 atoms): 134 s on 16 vCPUs (AMD EPYC).", "r²SCAN+rVV10 single points in VASP (6 atoms): 358 s on 8 vCPUs (AMD EPYC).", "rev-vdW-DF2 relaxation in VASP, 10 runs (3 to 6 atoms): 32 to 638 s each on 8 vCPUs (AMD EPYC, Intel Xeon).", "rev-vdW-DF2 single point and bands in VASP (6 atoms): 95 s on 8 vCPUs (Intel Xeon).", "rev-vdW-DF2 single point and bands with spin–orbit coupling in VASP (6 atoms): 372 s on 16 vCPUs (AMD EPYC).", "rev-vdW-DF2 single point and bands in VASP (6 atoms): 53 s on 32 vCPUs (AMD EPYC).", "rev-vdW-DF2 single point and bands with spin–orbit coupling in VASP (6 atoms): 1,771 s on 32 vCPUs (Intel Xeon).", "rev-vdW-DF2 single points in VASP (6 atoms): 483 s on 8 vCPUs (AMD EPYC).", "optB86b-vdW relaxation in VASP, 10 runs (3 to 6 atoms): 42 to 502 s each on 8 vCPUs (AMD EPYC, Intel Xeon).", "optB86b-vdW single point and bands in VASP (6 atoms): 180 s on 8 vCPUs (AMD EPYC).", "optB86b-vdW single point and bands in VASP (6 atoms): 142 s on 32 vCPUs (Intel Xeon).", "optB86b-vdW single points in VASP (6 atoms): 339 s on 8 vCPUs (Intel Xeon).", "LDA relaxation in VASP, 10 runs (3 to 6 atoms): 20 to 398 s each on 8 vCPUs (AMD EPYC, Intel Xeon).", "LDA single point and bands in VASP (6 atoms): 174 s on 8 vCPUs (Intel Xeon).", "LDA single point and bands in VASP (6 atoms): 42 s on 32 vCPUs (AMD EPYC).", "LDA single points in VASP (6 atoms): 560 s on 8 vCPUs (AMD EPYC).", "HSE06-D3(BJ) single point in VASP, 3 runs (6 atoms): 743 to 1,475 s each on 32 vCPUs (AMD EPYC, Intel Xeon).", "r²SCAN+rVV10 single points with spin in VASP (6 atoms): 520 s on 8 vCPUs (AMD EPYC).", "r²SCAN+rVV10 single points of the layers, together and alone, in VASP (6 atoms): 202 s on 8 vCPUs (Intel Xeon)."]}